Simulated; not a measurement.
{"formula": "Ba3WO6", "space_group": "C2/m", "property": "infrared spectrum", "method": {"name": "r²SCAN, from the harmonic vibrations at Γ and the Born charges", "program": "dft", "known_error": "In our tests of r²SCAN on 200 measured infrared and Raman lines of 41 crystals, half of the frequencies were within 1.6% and nine in ten within 7%, soft ones worst, but no intensity was compared with a measurement."}, "notes": ["By symmetry, the optical modes are 7Ag + 5Bg, seen in Raman spectra alone; and 6Au + 9Bu, seen in infrared spectra alone.", "Only a few kinds of bond are examined in naming a mode's motion, so it may also stretch others.", "The lines are at their harmonic, transverse frequencies. Stability away from Γ wasn't calculated. Intensities are areas, averaged over directions and for a mole of the formula as it's written. A relative one has the largest as 100, and is null where symmetry forbids the line. Brackets give the direction of the field that is absorbed. Only the main shares of the kinetic energy are given.", "The values leave out spin–orbit coupling.", "The remaining notes are on the crystal's structure and ground state.", "In a wide-gap oxide of Ti, V, Nb, Ta, Mo or W, the gap in r²SCAN is typically 0 to 15% below the measured edge of absorption, by our tests."], "caution": "Some of these results are doubtful; see the notes after them.", "values": {"infrared_active_lines": 15, "strongest_line_cm-1": 308, "its_intensity_km_per_mol": 1805, "total_intensity_km_per_mol": 11282, "highest_polar_longitudinal_frequency_cm-1": 674, "lines": [{"frequency_cm-1": 71, "symmetry": "Bg", "relative_intensity": null, "raman_active": true, "kinetic_energy": "Ba 69%, O 31%"}, {"frequency_cm-1": 77, "symmetry": "Au (∥ b)", "relative_intensity": 24, "raman_active": false, "kinetic_energy": "Ba 45%, O 39%, W 16%"}, {"frequency_cm-1": 99, "symmetry": "Ag", "relative_intensity": null, "raman_active": true, "kinetic_energy": "Ba 100%"}, {"frequency_cm-1": 100, "symmetry": "Bg", "relative_intensity": null, "raman_active": true, "kinetic_energy": "O 97%", "motion": "turns WO₆ groups"}, {"frequency_cm-1": 107, "symmetry": "Bu (⊥ b)", "relative_intensity": 2, "raman_active": false, "kinetic_energy": "Ba 91%"}, {"frequency_cm-1": 112, "symmetry": "Bu (⊥ b)", "relative_intensity": 38, "raman_active": false, "kinetic_energy": "Ba 44%, O 34%, W 22%"}, {"frequency_cm-1": 114, "symmetry": "Ag", "relative_intensity": null, "raman_active": true, "kinetic_energy": "Ba 100%"}, {"frequency_cm-1": 114, "symmetry": "Au (∥ b)", "relative_intensity": 10, "raman_active": false, "kinetic_energy": "Ba 80%, O 18%"}, {"frequency_cm-1": 119, "symmetry": "Bu (⊥ b)", "relative_intensity": 2, "raman_active": false, "kinetic_energy": "Ba 82%"}, {"frequency_cm-1": 142, "symmetry": "Bg", "relative_intensity": null, "raman_active": true, "kinetic_energy": "O 72%, Ba 28%", "motion": "turns WO₆ groups"}, {"frequency_cm-1": 147, "symmetry": "Bu (⊥ b)", "relative_intensity": 26, "raman_active": false, "kinetic_energy": "Ba 55%, W 26%, O 18%"}, {"frequency_cm-1": 175, "symmetry": "Au (∥ b)", "relative_intensity": 6, "raman_active": false, "kinetic_energy": "O 82%", "motion": "bends WO₆ groups"}, {"frequency_cm-1": 217, "symmetry": "Ag", "relative_intensity": null, "raman_active": true, "kinetic_energy": "O 100%", "motion": "turns WO₆ groups"}, {"frequency_cm-1": 227, "symmetry": "Au (∥ b)", "relative_intensity": 0, "raman_active": false, "kinetic_energy": "O 95%", "motion": "bends WO₆ groups"}, {"frequency_cm-1": 262, "symmetry": "Bu (⊥ b)", "relative_intensity": 10, "raman_active": false, "kinetic_energy": "O 84%", "motion": "bends WO₆ groups"}, {"frequency_cm-1": 274, "symmetry": "Au (∥ b)", "relative_intensity": 73, "raman_active": false, "kinetic_energy": "O 54%, W 44%", "motion": "bends WO₆ groups"}, {"frequency_cm-1": 293, "symmetry": "Bu (⊥ b)", "relative_intensity": 80, "raman_active": false, "kinetic_energy": "O 66%, W 31%", "motion": "bends WO₆ groups"}, {"frequency_cm-1": 308, "symmetry": "Bu (⊥ b)", "relative_intensity": 100, "raman_active": false, "kinetic_energy": "O 70%, W 28%", "motion": "bends WO₆ groups"}, {"frequency_cm-1": 399, "symmetry": "Bg", "relative_intensity": null, "raman_active": true, "kinetic_energy": "O 100%", "motion": "bends WO₆ groups"}, {"frequency_cm-1": 402, "symmetry": "Ag", "relative_intensity": null, "raman_active": true, "kinetic_energy": "O 100%", "motion": "bends WO₆ groups"}, {"frequency_cm-1": 421, "symmetry": "Ag", "relative_intensity": null, "raman_active": true, "kinetic_energy": "O 100%", "motion": "bends WO₆ groups"}, {"frequency_cm-1": 493, "symmetry": "Bu (⊥ b)", "relative_intensity": 80, "raman_active": false, "kinetic_energy": "O 98%", "motion": "stretches W–O antisymmetrically"}, {"frequency_cm-1": 504, "symmetry": "Au (∥ b)", "relative_intensity": 94, "raman_active": false, "kinetic_energy": "O 97%", "motion": "stretches W–O antisymmetrically"}, {"frequency_cm-1": 523, "symmetry": "Bu (⊥ b)", "relative_intensity": 81, "raman_active": false, "kinetic_energy": "O 97%", "motion": "stretches W–O antisymmetrically"}, {"frequency_cm-1": 550, "symmetry": "Ag", "relative_intensity": null, "raman_active": true, "kinetic_energy": "O 100%", "motion": "stretches W–O antisymmetrically"}, {"frequency_cm-1": 559, "symmetry": "Bg", "relative_intensity": null, "raman_active": true, "kinetic_energy": "O 100%", "motion": "stretches W–O antisymmetrically"}, {"frequency_cm-1": 792, "symmetry": "Ag", "relative_intensity": null, "raman_active": true, "kinetic_energy": "O 100%", "motion": "stretches W–O symmetrically"}]}, "structure": {"cell": {"a": 10.536, "b": 6.11, "c": 6.317, "beta": 123.55}, "sites": [["Ba", "2a", 0, 0, 0], ["Ba", "4i", 0.2435, 0, 0.7283], ["W", "2d", 0, 0.5, 0.5], ["O", "4i", 0.2951, 0, 0.1988], ["O", "8j", 0.0583, 0.2774, 0.3519]], "relaxed_in": "r²SCAN", "starting_structure": "a calculated one from the Alexandria database"}, "ground_state": {"method": "r²SCAN", "program": "dft", "energy_above_hull_meV_per_atom": 30, "magnetic_order": "none"}, "notes_on_the_results": {"notes": ["The second strongest line, at 504 cm⁻¹, is 94% as strong as the strongest, so a small error could make them change places.", "The Born charges, as means over directions and each element's atoms, are 2.89 for Ba, 7.54 for W and −2.70 for O. A line's dipole needn't follow from the mean Born charges, since their principal values run from −4.59 to −1.63 for O.", "The remaining notes are on the crystal's structure and ground state.", "The crystal lies 30 meV per atom above another structure of this formula, one built by analogy with a form of Sr₃WO₆, in space group P1."]}, "run_times": {"this_property": ["r²SCAN DFPT Γ-point phonons, permittivity and Born charges with their ground state (10 atoms, 48 k-points, further k-points of its own for the field's response): 24 s on 16 vCPUs (AMD EPYC)."]}}